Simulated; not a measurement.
{"formula": "SmYNCl3", "space_group": "C2/m", "property": "band gap", "method": {"name": "HSE06, without phonons or spin–orbit coupling", "program": "our DFT code", "known_error": "In our tests on six semiconductors with 4f electrons in the core, HSE06's gap was narrower than the measured one, mostly an edge of absorption, by 0.35 eV on average and by up to 0.6."}, "notes": ["Real 4f levels can lie within the gap, and absorb light below it.", "Coordinates of k are in the reciprocal axes of the conventional cell.", "The remaining notes are on the crystal's structure and ground state.", "Sm is calculated as trivalent, with its 4f electrons held in the core, so their moment and levels are left out. Its PAW file is pslibrary's, regenerated with an added f projector that was set by agreement with VASP.", "Sm's empty 4f level may really lie below the conduction band, and narrow the gap."], "structure": {"cell": {"a": 15.804, "b": 3.897, "c": 10.641, "beta": 119.47}, "sites": [["Sm", "4i", 0.137, 0, 0.2924], ["Y", "4i", 0.4124, 0, 0.0457], ["N", "4i", 0.4257, 0, 0.8464], ["Cl", "4i", 0.0545, 0, 0.7529], ["Cl", "4i", 0.2246, 0, 0.1116], ["Cl", "4i", 0.3389, 0, 0.4869]], "relaxed_in": "r²SCAN", "starting_structure": "a calculated one from the Open Quantum Materials Database"}, "values": {"band_gap_eV": 3.07, "gap_type": "indirect", "valence_top_at": "zone-boundary point k = (0.5, 0.5, 0)", "conduction_bottom_at": "zone-boundary point k = (1, 0, 0)", "least_direct_gap_eV": 3.84, "least_direct_gap_at": "zone-boundary point k = (1, 0, 0)"}, "ground_state": {"method": "r²SCAN", "program": "our DFT code", "energy_above_hull_meV_per_atom": 6, "band_gap_eV": 2.36, "magnetic_order_without_4f_moments": "none"}, "run_times": {"this_property": ["Our DFT code, HSE06 single point with band energies (12 atoms, 36 k-points, bands at 3 k-points): 1.8 min on 16 vCPUs (Intel Xeon)."]}}